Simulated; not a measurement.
{"formula": "Ca2Ir3AuGe4", "space_group": "P-4m2", "property": "electric field gradients and quadrupole couplings", "method": {"name": "r²SCAN", "program": "dft", "known_error": "These runs use's own PAW data, which differ from the ground state's."}, "notes": ["The gradients are for atoms at rest. Vzz is the tensor's principal value of largest size. A coupling is the size of eQVzz/h, for the isotope's tabulated quadrupole moment Q (Stone, IAEA, INDC(NDS)-0833, 2021). A site's number counts its element's sites in the structure's order.", "Spin–orbit coupling is left out, which can move the gradients at and beside Ir and Au. In our tests it moved some heavy elements' by next to nothing, and Bi's in Bi₂Se₃ by over half."], "caution": "Some of these results are doubtful; see the notes after them.", "structure": {"cell": {"a": 4.241, "c": 10.288}, "sites": [["Ca", "2g", 0, 0.5, 0.2574], ["Ir", "1a", 0, 0, 0], ["Ir", "2g", 0, 0.5, 0.6254], ["Au", "1b", 0.5, 0.5, 0], ["Ge", "1c", 0.5, 0.5, 0.5], ["Ge", "1d", 0, 0, 0.5], ["Ge", "2g", 0, 0.5, 0.8604]], "relaxed_in": "r²SCAN", "starting_structure": "a calculated one from the Alexandria database"}, "values": {"sites": {"Ca": {"Vzz_1e21_V_per_m2": 1.44, "asymmetry": 0.34, "isotope": "43Ca", "quadrupole_coupling_size_MHz": 1.42, "highest_NQR_line_MHz": 0.302}, "Ir1": {"Vzz_1e21_V_per_m2": -6.41, "asymmetry": 0.0, "isotope": "191Ir", "quadrupole_coupling_size_MHz": 126, "highest_NQR_line_MHz": 63.2}, "Ir2": {"Vzz_1e21_V_per_m2": -8.54, "asymmetry": 0.36, "isotope": "191Ir", "quadrupole_coupling_size_MHz": 168, "highest_NQR_line_MHz": 86.0}, "Au": {"Vzz_1e21_V_per_m2": 15.1, "asymmetry": 0.0, "Vzz_axis": "along c", "isotope": "197Au", "quadrupole_coupling_size_MHz": 200, "highest_NQR_line_MHz": 99.8}, "Ge1": {"Vzz_1e21_V_per_m2": -4.78, "asymmetry": 0.0, "isotope": "73Ge", "quadrupole_coupling_size_MHz": 22.6, "highest_NQR_line_MHz": 3.77}, "Ge2": {"Vzz_1e21_V_per_m2": -5.33, "asymmetry": 0.0, "isotope": "73Ge", "quadrupole_coupling_size_MHz": 25.3, "highest_NQR_line_MHz": 4.21}, "Ge3": {"Vzz_1e21_V_per_m2": 6.89, "asymmetry": 0.86, "isotope": "73Ge", "quadrupole_coupling_size_MHz": 32.7, "highest_NQR_line_MHz": 5.1}}}, "ground_state": {"method": "r²SCAN", "program": "dft", "energy_above_hull_meV_per_atom": 109, "magnetic_order": "none"}, "notes_on_the_results": {"notes": ["By Löwdin's projections in the DFT code, Au's d orbitals hold 9.56 electrons, and dxy + dx²−y² − (dxz + dyz)/2 − dz² is −0.01, with z along the axis of Vzz. These counts move charge from anions to cations, so they compare only between sites with like neighbours, and to about 0.03 electron. A positive imbalance makes Vzz more positive, but uneven p orbitals, which aren't counted, often outweigh it.", "The gradient at Au is less sure than the known error says. Those of linear gold(I) were 11 to 38% too small, and those of square-planar gold(III) up to 1.9 mm/s off, most of all where the measured one is near zero.", "The gradient at Ir1 and Ir2 is less sure than the known error says.", "At Ca, Ir1, Ir2, Ge1, Ge2 and Ge3, a coarser mesh of k-points may change the gradient by up to a quarter, or by 0.04 × 10²¹ V/m² where it is small.", "Where the asymmetry is near 1, Vzz's sign and axis say little."]}, "run_times": {"this_property": ["r²SCAN single point with electric field gradients (10 atoms, 2,250 k-points): 2.2 min on 4 vCPUs (Intel Xeon).", "r²SCAN single point with electric field gradients on a coarser k-mesh as a check (10 atoms, 968 k-points): 98 s on 4 vCPUs (Intel Xeon).", "r²SCAN single point (10 atoms, 486 k-points): 65 s on 4 vCPUs (Intel Xeon).", "Together these used 20 vCPU-minutes."]}}